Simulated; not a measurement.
{"formula": "La2MgCo2", "space_group": "P4/mbm", "property": "Bader charges", "method": {"name": "r²SCAN, with Bader's analysis of the density", "program": "our DFT code", "known_error": "In our tests on over 100 crystals, our DFT code's and VASP's mean charges of an element differed by 0.01 e in the median, and by about 0.3 e at most, in perchlorates, where our DFT code's match a calculation with all the electrons."}, "notes": ["A Bader charge is not an oxidation state: in a salt it's usually smaller, and in an alloy it also counts how the atoms share the space.", "Our own script averages the atoms' charges, and gives any maximum of the density on a bond between two like atoms of a non-metal or metalloid to those atoms.", "Electrons between the atoms, as in an electride, count as an atom's unless the density has a maximum there.", "The remaining notes are on the crystal's structure and ground state.", "r²SCAN puts the magnetic metals Cr, Fe and Co too low in energy beside many of their compounds, so one that has been made can seem unstable, most of all where that element is among its competing phases.", "r²SCAN can give a metal moments that are too large, or that the real one lacks, and can choose the wrong order."], "caution": "The crystal's structure or ground state is in some doubt; see the notes after the results.", "structure": {"cell": {"a": 7.827, "c": 3.915}, "sites": [["La", "4g", 0.1815, 0.6815, 0], ["Mg", "2b", 0, 0, 0.5], ["Co", "4h", 0.3974, 0.8974, 0.5]], "relaxed_in": "r²SCAN", "starting_structure": "a calculated one from the Alexandria database"}, "values": {"mean_charges_e": {"La": 1.1, "Mg": 0.5, "Co": -1.35}, "mean_basin_volumes_Å3": {"La": 25.1, "Mg": 18.2, "Co": 25.7}}, "ground_state": {"method": "r²SCAN", "program": "our DFT code", "energy_above_hull_meV_per_atom": 129, "magnetic_order": "antiferromagnetic"}, "notes_on_the_results": {"notes": ["The remaining notes are on the crystal's structure and ground state.", "Another structure of this formula, one from Alexandria in space group Cmmm, lies 73 meV per atom below the crystal."]}, "run_times": {"this_property": ["Our DFT code, r²SCAN single point with Bader charges (10 atoms, 400 k-points, spin-polarised): 4.5 min on 16 vCPUs (AMD EPYC)."]}}